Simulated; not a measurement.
{"material": "amorphous Al₀.₅Ga₀.₅O₁.₀₉N₀.₂₇ on Ge", "family": "amorphous insulators on silicon, germanium and other cubic channels", "design": {"channel": "Ge", "host": "Al", "guest": "Ga", "share": 0.5, "nitrogen": 0.2}, "what": "one cell of amorphous Al₀.₅Ga₀.₅O₁.₀₉N₀.₂₇", "formula": "Al27Ga27N14O60", "method": "Quenched from the melt with the learned potential PET-MAD, which also gave the vibrations, and relaxed with its cell in r²SCAN (our DFT code). The gap with vibrations is from one snapshot, so its difference from the gap at rest is noisy. A gap is at Γ. It passes over one filled level for every 20 anions, and up to as many empty ones that are spread over fewer than ten atoms. The optical permittivity is from r²SCAN in VASP.", "check_against_measurements": {"summary": "This method failed its check, against internal photoemission from one group on 12 channels and photoemission from seven groups on silicon. Between channels, a change in the insulator's conduction edge over the channel's valence edge was 0.68 eV off (root mean square), where 0.5 was allowed and predicting no change gives 0.70. A change of insulator was 0.69 eV off for electrons, against 0.64, and 0.87 for holes, against 0.92. Without silica, both were about twice as far off as predicting no change. Against internal photoemission, the conduction edges of insulators other than silica lay 0.5 eV too low on silicon, on average, and 0.5 eV too high on germanium. Barriers for holes were 0.7 eV too high on average, and Al₂O₃'s and HfO₂'s on silicon 0.9 to 2.3 eV too high. Nine of the alloy channels weren't compared, SiGe among them. The channel's gap, which the barrier for electrons subtracts, is unchecked, as are the density, the permittivity and the bonds.", "properties": {}}, "caveats": ["By our own rule, a cell is partly crystallised if its cations' strongest Bragg peak is over half a perfect crystal's. Glassy ones have 0.15 to 0.4 of it, and some lie between.", "The hybrid's gaps of these glasses can miss those of real films by about 2 eV either way. Silica's is 9.9 eV against a measured 8.9 (Afanas'ev and Stesmans, 2000)."], "quench_ps": 14.4, "partly_crystallised": false, "density_g_cm3": 3.871, "optical_permittivity_zz": 3.224, "gap_ev": {"r2scan": 2.645, "hse06": 3.58, "dielectric_dependent_pbe0": 4.849, "dielectric_dependent_pbe0_with_vibrations": 4.856}, "cations": {"Al": {"anions_around": 4.222, "median_bond_angstrom": 1.797}, "Ga": {"anions_around": 4.037, "median_bond_angstrom": 1.899}}, "largest_force_left_ev_angstrom": 0.029, "structure_from_learned_potential": {"lattice_angstrom": [[11.741, 0.0, 0.0], [0.0, 11.741, 0.0], [0.0, 0.0, 11.741]], "sites_fractional": [["O", 0.675, 0.481, 0.7612], ["O", 0.3214, 0.0882, 0.1878], ["O", 0.4849, 0.2677, 0.1229], ["O", 0.5473, 0.4784, 0.9695], ["Al", 0.9304, 0.7712, 0.4005], ["O", 0.9909, 0.9296, 0.7449], ["Ga", 0.0182, 0.5368, 0.1071], ["Al", 0.9419, 0.6799, 0.8706], ["Al", 0.1441, 0.8451, 0.2464], ["O", 0.9315, 0.646, 0.4853], ["O", 0.315, 0.6385, 0.8562], ["O", 0.0784, 0.4343, 0.3793], ["Ga", 0.5593, 0.681, 0.0942], ["Al", 0.213, 0.781, 0.6159], ["O", 0.4166, 0.2742, 0.5603], ["Al", 0.5789, 0.0032, 0.4276], ["O", 0.1606, 0.5808, 0.204], ["O", 0.8095, 0.7362, 0.3123], ["O", 0.1307, 0.6663, 0.6704], ["Al", 0.815, 0.9942, 0.4131], ["O", 0.0796, 0.2043, 0.3335], ["Ga", 0.982, 0.0846, 0.6806], ["O", 0.7195, 0.9113, 0.7482], ["Al", 0.0377, 0.007, 0.0225], ["O", 0.305, 0.474, 0.5645], ["Ga", 0.5551, 0.2746, 0.2779], ["Al", 0.4277, 0.4091, 0.6234], ["O", 0.4539, 0.9322, 0.3703], ["Ga", 0.3793, 0.2485, 0.8347], ["N", 0.9293, 0.647, 0.028], ["O", 0.5003, 0.0437, 0.5636], ["Al", 0.3203, 0.6109, 0.4968], ["Ga", 0.8164, 0.4653, 0.6964], ["O", 0.8366, 0.7848, 0.8832], ["O", 0.7106, 0.624, 0.1203], ["Ga", 0.1683, 0.6074, 0.8182], ["O", 0.0767, 0.2025, 0.7504], ["Al", 0.5981, 0.3924, 0.8543], ["Ga", 0.533, 0.5301, 0.3783], ["O", 0.9052, 0.2923, 0.2009], ["O", 0.1232, 0.9766, 0.3208], ["N", 0.52, 0.1499, 0.3712], ["O", 0.1709, 0.2849, 0.5315], ["Al", 0.8535, 0.9359, 0.8187], ["O", 0.5647, 0.7815, 0.2189], ["Ga", 0.0488, 0.3654, 0.7601], ["Ga", 0.7722, 0.9995, 0.0591], ["N", 0.0656, 0.8901, 0.12], ["O", 0.4571, 0.1479, 0.9357], ["Ga", 0.0482, 0.3429, 0.2612], ["N", 0.3165, 0.1296, 0.729], ["Ga", 0.4649, 0.4312, 0.1096], ["O", 0.3388, 0.4488, 0.0034], ["Al", 0.9794, 0.2598, 0.0736], ["O", 0.3471, 0.7128, 0.6035], ["Al", 0.1602, 0.9856, 0.4662], ["Al", 0.5341, 0.1898, 0.5265], ["O", 0.6916, 0.6667, 0.5943], ["N", 0.8375, 0.0972, 0.7462], ["O", 0.662, 0.2401, 0.5792], ["O", 0.9115, 0.5946, 0.7473], ["N", 0.4062, 0.6393, 0.3658], ["N", 0.255, 0.2331, 0.9519], ["O", 0.5269, 0.5005, 0.5514], ["Ga", 0.6072, 0.8736, 0.8544], ["Al", 0.5998, 0.5789, 0.6663], ["O", 0.8875, 0.0771, 0.3075], ["O", 0.1752, 0.5945, 0.4536], ["Al", 0.1636, 0.4383, 0.511], ["Ga", 0.4413, 0.0159, 0.7136], ["O", 0.9351, 0.5486, 0.2488], ["N", 0.4482, 0.3854, 0.7825], ["O", 0.8915, 0.3566, 0.7737], ["Ga", 0.4319, 0.7932, 0.3142], ["Ga", 0.3993, 0.7414, 0.7581], ["O", 0.9006, 0.9901, 0.9592], ["Al", 0.599, 0.1309, 0.902], ["Al", 0.1146, 0.8782, 0.8168], ["Al", 0.7076, 0.8283, 0.2449], ["N", 0.8089, 0.4415, 0.5433], ["O", 0.1751, 0.8457, 0.4944], ["O", 0.0487, 0.7427, 0.3118], ["O", 0.932, 0.2256, 0.9466], ["Ga", 0.9475, 0.795, 0.1033], ["O", 0.6907, 0.9439, 0.3341], ["O", 0.0799, 0.7395, 0.8696], ["Al", 0.0741, 0.5876, 0.3354], ["Ga", 0.3801, 0.0775, 0.3295], ["O", 0.2334, 0.8651, 0.7338], ["Al", 0.8037, 0.1929, 0.2482], ["Ga", 0.3671, 0.1756, 0.0686], ["O", 0.1356, 0.0002, 0.9077], ["N", 0.7905, 0.8486, 0.1137], ["O", 0.0588, 0.4499, 0.6202], ["Ga", 0.1968, 0.3826, 0.9842], ["O", 0.9041, 0.2221, 0.5106], ["N", 0.1261, 0.4606, 0.8611], ["O", 0.6756, 0.2641, 0.8862], ["O", 0.4987, 0.6149, 0.7692], ["N", 0.0778, 0.3836, 0.1015], ["O", 0.5757, 0.1018, 0.7564], ["O", 0.0718, 0.0761, 0.5491], ["O", 0.6529, 0.0008, 0.9535], ["O", 0.9142, 0.9004, 0.4595], ["Al", 0.7897, 0.5969, 0.2476], ["Al", 0.4172, 0.5205, 0.882], ["Al", 0.034, 0.0796, 0.2603], ["O", 0.7416, 0.1305, 0.1308], ["Ga", 0.2846, 0.1844, 0.5785], ["N", 0.4651, 0.8792, 0.7896], ["O", 0.6202, 0.7489, 0.9627], ["O", 0.7103, 0.0282, 0.5147], ["O", 0.0416, 0.1251, 0.1166], ["N", 0.5046, 0.4235, 0.2684], ["O", 0.4256, 0.6094, 0.1163], ["O", 0.6917, 0.559, 0.3557], ["Al", 0.7652, 0.7263, 0.0102], ["Al", 0.0465, 0.2126, 0.4814], ["O", 0.2867, 0.7909, 0.2375], ["Ga", 0.309, 0.6296, 0.2217], ["Al", 0.7743, 0.2975, 0.4949], ["Ga", 0.8291, 0.2278, 0.8372], ["Ga", 0.003, 0.5973, 0.6162], ["Ga", 0.7697, 0.5821, 0.4932], ["Ga", 0.7017, 0.0602, 0.6679], ["Ga", 0.1909, 0.1329, 0.84], ["O", 0.2791, 0.0805, 0.4573], ["O", 0.7215, 0.2691, 0.3465]]}, "structure_after_r2scan": {"lattice_angstrom": [[11.725, 0.081, -0.049], [0.081, 11.829, 0.199], [-0.049, 0.199, 11.656]], "sites_fractional": [["O", 0.6744, 0.4801, 0.7619], ["O", 0.3232, 0.085, 0.1891], ["O", 0.4812, 0.2695, 0.1257], ["O", 0.5471, 0.4749, 0.9701], ["Al", 0.9291, 0.7676, 0.4001], ["O", 0.9906, 0.9344, 0.7456], ["Ga", 0.0192, 0.5363, 0.104], ["Al", 0.9402, 0.6831, 0.8686], ["Al", 0.1433, 0.8477, 0.248], ["O", 0.9275, 0.6438, 0.4881], ["O", 0.3149, 0.6381, 0.8546], ["O", 0.0805, 0.4348, 0.3777], ["Ga", 0.5599, 0.6829, 0.0953], ["Al", 0.2117, 0.7806, 0.6161], ["O", 0.4183, 0.273, 0.5587], ["Al", 0.5806, 0.9997, 0.4296], ["O", 0.1615, 0.5835, 0.1996], ["O", 0.8054, 0.7303, 0.3174], ["O", 0.1308, 0.6652, 0.6686], ["Al", 0.8142, 0.9903, 0.412], ["O", 0.0785, 0.2067, 0.335], ["Ga", 0.9808, 0.0898, 0.6805], ["O", 0.7198, 0.9178, 0.7463], ["Al", 0.0389, 0.0078, 0.0229], ["O", 0.304, 0.4725, 0.5667], ["Ga", 0.5522, 0.2743, 0.2781], ["Al", 0.4284, 0.4052, 0.6227], ["O", 0.4555, 0.9287, 0.3747], ["Ga", 0.3814, 0.2467, 0.8349], ["N", 0.9289, 0.6482, 0.0268], ["O", 0.5024, 0.0424, 0.5653], ["Al", 0.319, 0.6105, 0.498], ["Ga", 0.8159, 0.4667, 0.697], ["O", 0.8373, 0.7902, 0.8833], ["O", 0.711, 0.6233, 0.1208], ["Ga", 0.1678, 0.6076, 0.8194], ["O", 0.0773, 0.2046, 0.7483], ["Al", 0.5988, 0.3907, 0.8568], ["Ga", 0.5306, 0.528, 0.3776], ["O", 0.9039, 0.2921, 0.1975], ["O", 0.1212, 0.9785, 0.3197], ["N", 0.5203, 0.1465, 0.3702], ["O", 0.1724, 0.2857, 0.5318], ["Al", 0.853, 0.9407, 0.8191], ["O", 0.5639, 0.7813, 0.2193], ["Ga", 0.0495, 0.3653, 0.7611], ["Ga", 0.7748, 0.9978, 0.0608], ["N", 0.0697, 0.8852, 0.1147], ["O", 0.461, 0.1475, 0.9408], ["Ga", 0.0445, 0.3463, 0.2615], ["N", 0.318, 0.1302, 0.7314], ["Ga", 0.4628, 0.4332, 0.1102], ["O", 0.3376, 0.4503, 0.0034], ["Al", 0.9825, 0.2596, 0.073], ["O", 0.3457, 0.7117, 0.6027], ["Al", 0.1591, 0.9869, 0.4662], ["Al", 0.534, 0.1869, 0.5238], ["O", 0.6837, 0.6677, 0.5881], ["N", 0.8367, 0.1014, 0.7463], ["O", 0.6632, 0.2339, 0.576], ["O", 0.9092, 0.5962, 0.7484], ["N", 0.4055, 0.6386, 0.3662], ["N", 0.2562, 0.233, 0.951], ["O", 0.5253, 0.4988, 0.5517], ["Ga", 0.6102, 0.8745, 0.853], ["Al", 0.5967, 0.5777, 0.6643], ["O", 0.8861, 0.0805, 0.3107], ["O", 0.1745, 0.5941, 0.451], ["Al", 0.1637, 0.4388, 0.5112], ["Ga", 0.4425, 0.0168, 0.7159], ["O", 0.9359, 0.547, 0.2484], ["N", 0.4491, 0.3842, 0.7833], ["O", 0.8926, 0.3584, 0.7769], ["Ga", 0.432, 0.7931, 0.3157], ["Ga", 0.4006, 0.7426, 0.7576], ["O", 0.9013, 0.9914, 0.9599], ["Al", 0.6012, 0.1296, 0.9025], ["Al", 0.1152, 0.8797, 0.8178], ["Al", 0.7064, 0.8264, 0.2465], ["N", 0.8006, 0.4415, 0.5443], ["O", 0.1743, 0.8465, 0.4918], ["O", 0.0453, 0.7418, 0.3082], ["O", 0.9376, 0.2223, 0.946], ["Ga", 0.9519, 0.792, 0.1042], ["O", 0.6907, 0.9412, 0.3334], ["O", 0.0793, 0.7393, 0.8672], ["Al", 0.0758, 0.5874, 0.3307], ["Ga", 0.381, 0.0743, 0.3324], ["O", 0.2324, 0.8633, 0.7327], ["Al", 0.8008, 0.1948, 0.2452], ["Ga", 0.369, 0.175, 0.0703], ["O", 0.1367, 0.0005, 0.9067], ["N", 0.7934, 0.8459, 0.1168], ["O", 0.0578, 0.4499, 0.6192], ["Ga", 0.1982, 0.3817, 0.9842], ["O", 0.9068, 0.2281, 0.5144], ["N", 0.127, 0.4603, 0.8589], ["O", 0.6773, 0.2615, 0.8877], ["O", 0.4992, 0.6149, 0.7691], ["N", 0.0787, 0.3833, 0.1016], ["O", 0.5741, 0.1046, 0.7572], ["O", 0.0719, 0.0766, 0.5492], ["O", 0.6559, 0.9985, 0.9532], ["O", 0.9155, 0.8955, 0.4562], ["Al", 0.7895, 0.5946, 0.2492], ["Al", 0.4172, 0.5198, 0.8804], ["Al", 0.0317, 0.0855, 0.2644], ["O", 0.7425, 0.1289, 0.1288], ["Ga", 0.2864, 0.1836, 0.5779], ["N", 0.4661, 0.8777, 0.79], ["O", 0.6226, 0.7507, 0.9629], ["O", 0.7128, 0.0264, 0.5138], ["O", 0.0431, 0.1231, 0.1182], ["N", 0.4991, 0.4226, 0.2706], ["O", 0.4256, 0.6127, 0.1138], ["O", 0.6879, 0.5558, 0.3538], ["Al", 0.7677, 0.7276, 0.0122], ["Al", 0.0482, 0.2158, 0.4833], ["O", 0.2862, 0.7931, 0.2391], ["Ga", 0.3095, 0.6334, 0.2202], ["Al", 0.7741, 0.2992, 0.4939], ["Ga", 0.831, 0.2277, 0.8378], ["Ga", 0.0033, 0.5968, 0.6185], ["Ga", 0.7663, 0.5842, 0.4912], ["Ga", 0.7011, 0.0685, 0.6652], ["Ga", 0.192, 0.1336, 0.8409], ["O", 0.2788, 0.0796, 0.4592], ["O", 0.7202, 0.2709, 0.3436]]}, "run_times": ["r²SCAN and HSE06 on the channel's crystal in our DFT code (8 atoms): 44 s on 16 vCPUs (Intel Xeon).", "melt, quench and vibrations of the glass with PET-MAD, 6 runs (128 atoms): 2,276 to 3,330 s each on 4 vCPUs (AMD EPYC).", "r²SCAN relaxation of the glass in our DFT code, 6 runs (128 atoms): 139 to 602 s each on 16 vCPUs (AMD EPYC, Intel Xeon).", "levels of the glass in our DFT code, once with HSE06 and twice with dielectric-dependent PBE0, 6 runs (128 atoms): 248 to 465 s each on 16 vCPUs (AMD EPYC, Intel Xeon).", "melt and quench of the insulator on the channel with PET-MAD, 10 runs (263 atoms): 758 to 1,492 s each on 16 vCPUs (AMD EPYC, Intel Xeon).", "r²SCAN relaxation of the stack in our DFT code, 10 runs (263 atoms): 304 to 744 s each on 16 vCPUs (AMD EPYC, Intel Xeon)."]}